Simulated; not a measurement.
{"formula": "BaCaLa2Co", "space_group": "P4/mmm", "property": "relaxed structure and formation energy", "method": {"name": "r²SCAN", "program": "dft", "known_error": "On magnetic metals in our tests, it missed measured formation enthalpies by 0.08 eV per atom and volumes by 2% on average. Its competing phases and elements may have used any of our builds. Put on one zero, their energies agreed within 0.13 meV per atom in nine of ten, but about one magnetic run in fifty ended in another state."}, "notes": ["A learned potential took the relaxation's first steps, and DFT finished it. No distortion of lower symmetry was looked for, except any that an order of spins or orbitals brings, so the crystal may be unstable against one.", "The hull is built from a list of measured and predicted phases of these elements, in the same method. Most of those were relaxed by a learned potential and then loosely by DFT, which in a few left the potential's cell as it was.", "In our tests the cohesive energies of 22 transition metals missed by 0.4 eV per atom on average, and a compound carries its elements' errors in proportion.", "The states at the Fermi level are averaged over about 0.1 eV.", "Our list of phases has no other structure of this formula, so none was compared.", "r²SCAN puts the magnetic metals Cr, Fe and Co too low in energy beside many of their compounds, so one that has been made can seem unstable, most of all where that element is among its competing phases. In our tests, the formation energies of CoSb, Co₂P, Zr₂Co, HfCo₂, FeGe, FeSi and Cr₃Si lay about 0.1 to 0.2 eV per atom above measured ones, but those of Pt's alloys with Cr or Fe (CrPt₃, FePt, FePt₃ and Fe₃Pt) lay about as far below."], "caution": "Some of these results are doubtful; see the notes after them.", "structure": {"cell": {"a": 5.521, "c": 6.019}, "sites": [["Ba", "1a", 0, 0, 0], ["Ca", "1c", 0.5, 0.5, 0], ["La", "2e", 0, 0.5, 0.5], ["Co", "1d", 0.5, 0.5, 0.5]], "relaxed_in": "r²SCAN", "before_relaxation": {"source": "a calculated one from the Alexandria database", "space_group": "P4/mmm", "cell": {"a": 5.49, "c": 6.047}, "sites": [["Ba", "1a", 0, 0, 0], ["Ca", "1c", 0.5, 0.5, 0], ["La", "2e", 0, 0.5, 0.5], ["Co", "1d", 0.5, 0.5, 0.5]]}}, "values": {"formation_energy_eV_per_atom": 0.074, "energy_above_hull_meV_per_atom": 110, "cohesive_energy_eV_per_atom": 3.27, "band_gap_eV": 0.0, "states_at_fermi_level_per_eV_per_atom": 0.88, "unenhanced_sommerfeld_coefficient_mJ_per_K2_per_mol_of_atoms": 2.09, "density_g_per_cm3": 4.65, "volume_Å3_per_atom": 36.7, "magnetic_order": "antiferromagnetic", "kind_of_order_is_decided_in_this_method": false, "net_moment_μB_per_formula_unit": 0.0, "dimensions_of_bonding": 3, "is_polar": false, "nearest_neighbours_Å": {"La–Co": 2.76, "Ca–Co": 3.01, "Ba–Ca": 3.9}, "neighbours": {"Ba": "4 Ca at 3.90 Å and 8 La at 4.08 Å [cuboctahedron]", "Ca": "2 Co at 3.01 Å (180° apart) and 4 Ba at 3.90 Å", "La": "2 Co at 2.76 Å (180° apart), 4 La at 3.90 Å, 4 Ba at 4.08 Å and 4 Ca at 4.08 Å", "Co": "4 La at 2.76 Å and 2 Ca at 3.01 Å"}, "lowest_mixture_of_other_formulas": [{"formula": "La4Co", "space_group": "I4_1/amd", "share_of_atoms": 0.333, "formation_energy_eV_per_atom": -0.05, "structure_is_from": "Alexandria"}, {"formula": "LaCo", "space_group": "P6_3/mmc", "share_of_atoms": 0.267, "formation_energy_eV_per_atom": -0.07, "structure_is_from": "our own calculations"}, {"formula": "BaCa5", "space_group": "P-62m", "share_of_atoms": 0.24, "formation_energy_eV_per_atom": -0.003, "structure_is_from": "Alexandria"}, {"formula": "Ba", "share_of_atoms": 0.16}], "energy_above_that_mixture_meV_per_atom": 110}, "notes_on_the_results": {"notes": ["The formation energy is relative to bcc Ba, fcc Ca, double hcp La and ferromagnetic fcc Co (lower in r²SCAN than its usual form).", "The magnetic order is undecided, since the lowest states are too close to rank with confidence. Only some starts reach its moments, and DFT often gives such a metal moments that the real one lacks, so this one's may not be real."]}, "run_times": {"relaxation_and_ground_state": ["The learned potential PET-OMat, first guess at the structure, which DFT may not use (5 atoms): 11 s on 4 vCPUs (AMD EPYC).", "r²SCAN single point, 17 runs: from 9 s (5 atoms, 250 k-points, light settings) to 53 s (10 atoms, 5×5×5 k-mesh, spin-polarised, light settings) on 4 vCPUs (AMD EPYC), summing to 7.6 min.", "r²SCAN relaxation, 3 runs (5 atoms): from 15 s (200 k-points, 4 steps) to 40 s (192 k-points, spin-polarised, 5 steps) on 4 vCPUs (AMD EPYC), summing to 90 s.", "r²SCAN relaxation, 4 runs: from 6 s (5 atoms, 490 k-points, 4 steps) to 23 s (10 atoms, 250 k-points, spin-polarised, 3 steps) on 16 vCPUs (AMD EPYC), summing to 58 s.", "r²SCAN single point with band energies (10 atoms, 250 k-points, bands at 88 k-points, spin-polarised): 48 s on 16 vCPUs (AMD EPYC).", "Together these used 65 vCPU-minutes."]}}